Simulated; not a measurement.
{"formula": "La0.75Gd1.25O3", "space_group": "Ia-3", "property": "random alloy", "of": {"alloy": "(La1-xGdx)2O3", "x": 0.625}, "method": {"name": "r²SCAN on a special quasirandom cell of 40 atoms, at 0 K and without the entropy of mixing; the gap is HSE06's without spin–orbit coupling, from that cell's highest filled level to its lowest empty one", "program": "The DFT code, and icet 4.0 for the arrangement"}, "notes": ["The gap is that of one small arrangement, whose outermost levels may lie on a few atoms, so it can differ in a larger cell.", "r²SCAN can choose the wrong magnetic order for an end member, or give one to a crystal that really has none.", "The distances are means over each shared site's 6 nearest atoms.", "La is spread evenly over 2 kinds of site, though real atoms may prefer one."], "structure": {"cell": {"a": 11.016}, "sites": [[{"La": 0.375, "Gd": 0.625}, "8a", 0, 0, 0], [{"La": 0.375, "Gd": 0.625}, "24d", 0.2805, 0, 0.25], ["O", "48e", 0.0996, 0.1396, 0.6287]], "relaxed_in": "r²SCAN", "starting_structure": "one between the relaxed La2O3 and Gd2O3, both begun in the structure of La2O3, which is a calculated one from the Materials Project"}, "values": {"band_gap_eV": 4.96, "mixing_energy_meV_per_atom": 12.9, "interaction_parameter_eV_per_shared_site": 0.138, "formation_energy_eV_per_atom": -3.693, "net_spin_moment_μB_per_atom": null, "mean_sizes_of_spin_moments_in_atomic_spheres_μB": {"Gd": 6.86}, "density_g_per_cm3": 6.93, "volume_Å3_per_atom": 16.71, "volume_above_vegards_law_percent": 0.0, "mean_nearest_neighbour_distances_Å": {"La–O": 2.43, "Gd–O": 2.34}}, "ground_state": {"method": "r²SCAN", "program": "dft", "energy_above_hull_meV_per_atom": 13}, "notes_on_the_results": {"notes": ["The cell's spins were started in the ferrimagnetic order that was found for Gd2O3. No other start was tried, so a lower state may exist, and a real alloy's spins may be disordered. The mixing energy is taken from each end member's own lowest state, which for La2O3 has no moments.", "The cell's net moment of 0.35 μB per atom doesn't count as a value, since it depends on how this one arrangement shares the atoms between the two directions of spin.", "The structure is the supercell's average, in La2O3's symmetry, and the atoms lie up to 0.14 Å from its sites. A learned potential took the relaxation's first steps, and DFT finished it.", "The formation energy is relative to ferromagnetic hcp Gd, double hcp La and O₂ molecules.", "Another structure of this formula, one built by analogy with a form of Gd₅Y₃O₁₂, in space group I2_12_12_1, is level with the crystal, and has nearly the same volume."], "on_the_method": {"known_error": "In our tests on crystals other than halides to which it gave 4 to 6 eV, HSE06 missed 14 measured band gaps by 0.4 eV on average, nearly always too narrow, and 28 edges of absorption by as much, either way."}}, "run_times": {"this_property": ["The learned potential PET-MAD, first guess at the structure, which DFT may not use (40 atoms): 15 s on 4 vCPUs (AMD EPYC).", "r²SCAN single point, 61 runs: from 11 s (40 atoms, 4×4×4 k-mesh) to 2.1 min (40 atoms, 4×4×4 k-mesh, spin-polarised) on 16 vCPUs (AMD EPYC), summing to 31 min.", "r²SCAN single point (40 atoms, 16 k-points, spin-polarised, light settings): 38 s on 4 vCPUs (AMD EPYC).", "r²SCAN relaxation, 3 runs (40 atoms): from 13 s (3×3×3 k-mesh, 6 steps) to 76 s (18 k-points, spin-polarised, 5 steps) on 16 vCPUs (AMD EPYC), summing to 1.8 min.", "r²SCAN single point with band energies, 7 runs (40 atoms): from 12 s (3×3×3 k-mesh, bands at 19 k-points) to 3.8 min (4×4×4 k-mesh, bands at 82 k-points, spin-polarised) on 16 vCPUs (AMD EPYC), summing to 10 min.", "The learned potential PET-OMat, first guess at the structure, which DFT may not use (40 atoms): 12 s on 4 vCPUs (AMD EPYC).", "The learned potential PET-OMat, relaxations of the shaken end members, with the choice of their supercell (40 atoms): 27 s on 4 vCPUs (AMD EPYC).", "icet and the learned potential PET-OMat, search for a special quasirandom structure, and its relaxation to start DFT from (40 atoms): 36 s on 4 vCPUs (AMD EPYC).", "HSE06 single point with band energies (40 atoms, 8 k-points, bands at 3 k-points, spin-polarised): 2.4 min on 32 vCPUs (AMD EPYC).", "Together these used 13 vCPU-hours.", "Its runs, timed or not, include those on its pure end members."]}}